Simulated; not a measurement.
{"formula": "C16H10AgF6N4O2Sb", "space_group": "P-1", "property": "orbital make-up of the electronic states", "method": {"name": "r²SCAN+rVV10, with Löwdin's projections of the states", "program": "our DFT code", "known_error": "In our tests on 61 crystals, our DFT code and VASP agreed within 0.05 eV on a centre and 1 point on a share nine times in ten, but another choice of orbitals often changes a share by 10 to 60% of itself, and typically moves a centre by 0.1 eV, or by 0.3 for an early metal's d and 0.7 for a metal's p."}, "notes": ["Our DFT code projects the states on free atoms' orbitals, made orthogonal by Löwdin's method, and our own script averages over energy, so counts and shares are approximate.", "A shell's centre is the mean energy of the middle 80% of its filled states, over all its element's atoms, and its marks are the means around their 10% and 90% points. Its count includes its share of the bonds, so a formally empty shell has one too.", "Energies are from the valence-band top, and states are counted down to −12 eV, or −17 for Sb 5s. A shell may have gaps between its marks, so its centre is a mean and needn't be a level. Weight in a distant band can pull a mark far out, and the centre too.", "The shares of the highest filled and the lowest empty state are means over any states that are degenerate with them. Those within 0.3 eV can differ, since a flatter band nearby can outweigh that state.", "The rest of the states lies in shells that aren't named, such as most elements' outer s, or in no orbital, as between the atoms. Most metals' empty p shells aren't projected on, so their neighbours' counts and shares take in part of that weight.", "These states are calculated without spin–orbit coupling, which would split Sb 5p.", "The remaining notes are on the crystal's structure and ground state.", "r²SCAN+rVV10 puts Cu's and Ag's filled d levels too high, so such a compound's gap is typically 0.6 to 1.1 eV too narrow, and can close."], "caution": "Some of these results are doubtful; see the notes after them.", "structure": {"cell": {"a": 8.068, "b": 10.162, "c": 13.116, "alpha": 98.14, "beta": 107.78, "gamma": 108.43}, "sites": [["Ag", "2i", 0.1186, 0.1883, 0.0079], ["Sb", "2i", 0.5112, 0.9128, 0.7264], ["C", "2i", 0.0276, 0.158, 0.6215], ["C", "2i", 0.0319, 0.197, 0.2377], ["C", "2i", 0.0717, 0.4323, 0.205], ["C", "2i", 0.0756, 0.0246, 0.7656], ["C", "2i", 0.077, 0.2858, 0.5904], ["C", "2i", 0.119, 0.6609, 0.1625], ["C", "2i", 0.1119, 0.3516, 0.2797], ["C", "2i", 0.1282, 0.1528, 0.7274], ["C", "2i", 0.1583, 0.5819, 0.2414], ["C", "2i", 0.227, 0.4077, 0.663], ["C", "2i", 0.2325, 0.4202, 0.39], ["C", "2i", 0.28, 0.6516, 0.3517], ["C", "2i", 0.2814, 0.2736, 0.8014], ["C", "2i", 0.3144, 0.5693, 0.4255], ["C", "2i", 0.3298, 0.4002, 0.7682], ["C", "2i", 0.49, 0.5217, 0.8413], ["O", "2i", 0.0048, 0.109, 0.3047], ["O", "2i", 0.3814, 0.7511, 0.9921], ["N", "2i", 0.0237, 0.8756, 0.8647], ["N", "2i", 0.0854, 0.7203, 0.0949], ["N", "2i", 0.094, 0.0188, 0.8668], ["N", "2i", 0.3774, 0.3804, 0.1005], ["H", "2i", 0.0268, 0.6198, 0.8797], ["H", "2i", -0.0057, 0.2894, 0.5093], ["H", "2i", 0.0925, 0.9356, 0.435], ["H", "2i", 0.2642, 0.3561, 0.4469], ["H", "2i", 0.2666, 0.5083, 0.6403], ["H", "2i", 0.3434, 0.7679, 0.3785], ["H", "2i", 0.3385, 0.8114, 1.0325], ["H", "2i", 0.3663, 0.2678, 0.8815], ["H", "2i", 0.4063, 0.6224, 0.5113], ["H", "2i", 0.3874, 0.7883, -0.071], ["F", "2i", 0.3215, 0.8083, 0.7748], ["F", "2i", 0.2988, 0.9872, 0.322], ["F", "2i", 0.3287, 0.8584, 0.5811], ["F", "2i", 0.3125, 0.0364, 0.1263], ["F", "2i", 0.4637, 0.0809, 0.7593], ["F", "2i", 0.4408, 0.256, 0.3082]], "relaxed_in": "r²SCAN+rVV10", "starting_structure": "a measured one from the Crystallography Open Database"}, "values": {"filled_shells": {"Ag 4d": {"electrons_per_atom": 9.8, "centre_eV": -1.05, "lower_mark_eV": -3.8, "upper_mark_eV": -0.1}, "Sb 5s": {"electrons_per_atom": 0.6, "centre_eV": -9.66, "lower_mark_eV": -9.7, "upper_mark_eV": -9.6}, "Sb 5p": {"electrons_per_atom": 0.8, "centre_eV": -6.53, "lower_mark_eV": -6.8, "upper_mark_eV": -5.3}, "C 2p": {"electrons_per_atom": 2.6, "centre_eV": -5.05, "lower_mark_eV": -10.0, "upper_mark_eV": -1.3}, "O 2p": {"electrons_per_atom": 4.4, "centre_eV": -4.42, "lower_mark_eV": -8.2, "upper_mark_eV": -1.0}, "N 2p": {"electrons_per_atom": 3.5, "centre_eV": -4.08, "lower_mark_eV": -8.2, "upper_mark_eV": -1.2}, "H 1s": {"electrons_per_atom": 0.6, "centre_eV": -5.95, "lower_mark_eV": -9.8, "upper_mark_eV": -3.4}, "F 2p": {"electrons_per_atom": 5.6, "centre_eV": -4.45, "lower_mark_eV": -6.8, "upper_mark_eV": -3.4}}, "shares_within_0.3_eV_of_the_valence_band_top_percent": {"Ag 4d": 63, "C 2p": 14, "N 2p": 14, "F 2p": 1, "O 2p": 1, "the rest": 8}, "shares_within_0.3_eV_of_the_conduction_band_bottom_percent": {"C 2p": 79, "N 2p": 10, "O 2p": 6, "Sb 5s": 1, "F 2p": 1, "the rest": 4}, "shares_of_the_highest_filled_state_percent": {"Ag 4d": 66, "N 2p": 16, "C 2p": 7, "F 2p": 1, "the rest": 11}, "shares_of_the_lowest_empty_state_percent": {"C 2p": 79, "N 2p": 8, "O 2p": 6, "Sb 5s": 1, "F 2p": 1, "the rest": 4}}, "ground_state": {"method": "r²SCAN+rVV10", "program": "our DFT code", "energy_above_hull_meV_per_atom": 275, "magnetic_order": "none"}, "notes_on_the_results": {"notes": ["What a shell has below the lowest energy that is counted, as in the 2s bands of N, O and F, is left out, so its count can be short. That limit may run through a band here, so the marks and centres of C 2p may depend on it.", "The remaining notes are on the crystal's structure and ground state.", "The crystal's relaxation moved far from the starting structure.", "Its volume ends 6% smaller than in the measured structure from which it began. The calculation leaves out thermal and zero-point expansion."]}, "run_times": {"this_property": ["Our DFT code, r²SCAN+rVV10 single point with density of states (80 atoms, 36 k-points, 240-point k-mesh for the density of states): 9.3 min on 16 vCPUs (AMD EPYC)."]}}